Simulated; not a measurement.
{"series": "Ions by the loss of OPh from MMe3(OPh), in the gas", "what_changes": "the central atom, M", "about": "These values are gathered from the members' own records, and the series may have further members that aren't given here. A pair of members is compared in the methods that have both. The methods disagree on it if two put it in opposite orders, each by more than any stated margin, and it's otherwise too close to tell if one is within that margin. Signs are counted likewise. A percentage is null where the mean size is within the margin. Agreement between methods doesn't show that they're right.", "quantities": [{"quantity": "the threshold at 0 K of dissociative attachment, with the electron on what is lost, in eV", "methods_and_checks": ["A threshold is the least energy that an electron has to bring for the parts at rest, with no barrier or resonance calculated, and a negative one means that the step gives out energy. Single points in PySCF, in a triple-zeta basis with diffuse functions (quadruple zeta for CCSD(T)), on ωB97X-D3(BJ) structures, with a shared spin–orbit shift and, unless the value is vertical, zero-point energy. A member may never have been made. Each ion has the lowest form that any start reached. Other isomers weren't searched for, and may lie lower. Thresholds of attachment aren't checked against measurements."], "members": [{"member": "e⁻ + SiMe3(OPh) → SiMe3 + OPh⁻", "ωB97M-V": 2.21, "PBE0-D3(BJ)": 1.94, "r²SCAN-D4": 1.87, "B2GP-PLYP-D3(BJ)": 2.11}, {"member": "e⁻ + GeMe3(OPh) → GeMe3 + OPh⁻", "ωB97M-V": 1.17, "PBE0-D3(BJ)": 1.06, "r²SCAN-D4": 0.98, "B2GP-PLYP-D3(BJ)": 1.21}, {"member": "e⁻ + SnMe3(OPh) → SnMe3 + OPh⁻", "ωB97M-V": 0.75, "PBE0-D3(BJ)": 0.66, "r²SCAN-D4": 0.6, "B2GP-PLYP-D3(BJ)": 0.77}], "agreement": {"margin": 0.05, "all methods": {"on_each_member's_sign": {"agree": 3, "disagree": 0}, "on_each_pair's_order": {"agree": 3, "disagree": 0}}, "PBE0-D3(BJ) against ωB97M-V": {"on_each_member's_sign": {"agree": 3, "disagree": 0}, "on_each_pair's_order": {"agree": 3, "disagree": 0}, "mean_difference": -0.157, "mean_absolute_difference_as_percent_of_the_mean_size": 11.4, "mean_absolute_difference_in_changes_between_members_as_percent_of_their_mean_size": 12.3}, "r²SCAN-D4 against ωB97M-V": {"on_each_member's_sign": {"agree": 3, "disagree": 0}, "on_each_pair's_order": {"agree": 3, "disagree": 0}, "mean_difference": -0.227, "mean_absolute_difference_as_percent_of_the_mean_size": 16.5, "mean_absolute_difference_in_changes_between_members_as_percent_of_their_mean_size": 13.0}, "B2GP-PLYP-D3(BJ) against ωB97M-V": {"on_each_member's_sign": {"agree": 3, "disagree": 0}, "on_each_pair's_order": {"agree": 3, "disagree": 0}, "mean_difference": -0.0133, "mean_absolute_difference_as_percent_of_the_mean_size": 3.9, "mean_absolute_difference_in_changes_between_members_as_percent_of_their_mean_size": 9.6}}}, {"quantity": "the threshold at 0 K of dissociative ionisation, in eV", "methods_and_checks": ["A threshold is the least energy that an electron has to bring for the parts at rest, with no barrier or resonance calculated, and a negative one means that the step gives out energy. Single points in PySCF, in a triple-zeta basis with diffuse functions (quadruple zeta for CCSD(T)), on ωB97X-D3(BJ) structures, with a shared spin–orbit shift and, unless the value is vertical, zero-point energy. A member may never have been made. Each ion has the lowest form that any start reached. Other isomers weren't searched for, and may lie lower. The check that follows covers only the members that are marked as within it. On 16 measured thresholds of dissociative ionisation (of halomethanes, three hydrides and three carbonyls), ωB97M-V is off by a mean of 0.25 eV (2.1%), which passes the limit of 3% that was set beforehand, as do its trends."], "members": [{"member": "e⁻ + SiMe3(OPh) → SiMe3⁺ + OPh + 2 e⁻", "note": "In the reference determinant of B2GP-PLYP-D3(BJ), OPh is a mixture of spins (⟨S²⟩ is 0.97, against 0.75 for a pure doublet), which makes B2GP-PLYP-D3(BJ) less sure.", "ωB97M-V": 10.45, "PBE0-D3(BJ)": 10.33, "r²SCAN-D4": 10.32, "B2GP-PLYP-D3(BJ)": 10.68}, {"member": "e⁻ + GeMe3(OPh) → GeMe3⁺ + OPh + 2 e⁻", "note": "In the reference determinant of B2GP-PLYP-D3(BJ), OPh is a mixture of spins (⟨S²⟩ is 0.97, against 0.75 for a pure doublet), which makes B2GP-PLYP-D3(BJ) less sure.", "ωB97M-V": 9.6, "PBE0-D3(BJ)": 9.48, "r²SCAN-D4": 9.5, "B2GP-PLYP-D3(BJ)": 9.87}, {"member": "e⁻ + SnMe3(OPh) → SnMe3⁺ + OPh + 2 e⁻", "note": "In the reference determinant of B2GP-PLYP-D3(BJ), OPh is a mixture of spins (⟨S²⟩ is 0.97, against 0.75 for a pure doublet), which makes B2GP-PLYP-D3(BJ) less sure.", "ωB97M-V": 9.25, "PBE0-D3(BJ)": 9.11, "r²SCAN-D4": 9.15, "B2GP-PLYP-D3(BJ)": 9.46}], "agreement": {"margin": 0.05, "all methods": {"on_each_member's_sign": {"agree": 3, "disagree": 0}, "on_each_pair's_order": {"agree": 3, "disagree": 0}}, "PBE0-D3(BJ) against ωB97M-V": {"on_each_member's_sign": {"agree": 3, "disagree": 0}, "on_each_pair's_order": {"agree": 3, "disagree": 0}, "mean_difference": -0.127, "mean_absolute_difference_as_percent_of_the_mean_size": 1.3, "mean_absolute_difference_in_changes_between_members_as_percent_of_their_mean_size": 1.7}, "r²SCAN-D4 against ωB97M-V": {"on_each_member's_sign": {"agree": 3, "disagree": 0}, "on_each_pair's_order": {"agree": 3, "disagree": 0}, "mean_difference": -0.11, "mean_absolute_difference_as_percent_of_the_mean_size": 1.1, "mean_absolute_difference_in_changes_between_members_as_percent_of_their_mean_size": 2.5}, "B2GP-PLYP-D3(BJ) against ωB97M-V": {"on_each_member's_sign": {"agree": 3, "disagree": 0}, "on_each_pair's_order": {"agree": 3, "disagree": 0}, "mean_difference": 0.237, "mean_absolute_difference_as_percent_of_the_mean_size": 2.4, "mean_absolute_difference_in_changes_between_members_as_percent_of_their_mean_size": 5.0}}}, {"quantity": "the threshold at 0 K of dissociative attachment, with the electron on what remains, in eV", "methods_and_checks": ["A threshold is the least energy that an electron has to bring for the parts at rest, with no barrier or resonance calculated, and a negative one means that the step gives out energy. Single points in PySCF, in a triple-zeta basis with diffuse functions (quadruple zeta for CCSD(T)), on ωB97X-D3(BJ) structures, with a shared spin–orbit shift and, unless the value is vertical, zero-point energy. A member may never have been made. Each ion has the lowest form that any start reached. Other isomers weren't searched for, and may lie lower. Thresholds of attachment aren't checked against measurements."], "members": [{"member": "e⁻ + SiMe3(OPh) → SiMe3⁻ + OPh", "note": "In the reference determinant of B2GP-PLYP-D3(BJ), OPh is a mixture of spins (⟨S²⟩ is 0.97, against 0.75 for a pure doublet), which makes B2GP-PLYP-D3(BJ) less sure.", "ωB97M-V": 3.48, "PBE0-D3(BJ)": 3.38, "r²SCAN-D4": 3.35, "B2GP-PLYP-D3(BJ)": 3.74}, {"member": "e⁻ + GeMe3(OPh) → GeMe3⁻ + OPh", "note": "In the reference determinant of B2GP-PLYP-D3(BJ), OPh is a mixture of spins (⟨S²⟩ is 0.97, against 0.75 for a pure doublet), which makes B2GP-PLYP-D3(BJ) less sure.", "ωB97M-V": 2.14, "PBE0-D3(BJ)": 2.12, "r²SCAN-D4": 2.01, "B2GP-PLYP-D3(BJ)": 2.45}, {"member": "e⁻ + SnMe3(OPh) → SnMe3⁻ + OPh", "note": "In the reference determinant of B2GP-PLYP-D3(BJ), OPh is a mixture of spins (⟨S²⟩ is 0.97, against 0.75 for a pure doublet), which makes B2GP-PLYP-D3(BJ) less sure.", "ωB97M-V": 1.39, "PBE0-D3(BJ)": 1.34, "r²SCAN-D4": 1.24, "B2GP-PLYP-D3(BJ)": 1.61}], "agreement": {"margin": 0.05, "all methods": {"on_each_member's_sign": {"agree": 3, "disagree": 0}, "on_each_pair's_order": {"agree": 3, "disagree": 0}}, "PBE0-D3(BJ) against ωB97M-V": {"on_each_member's_sign": {"agree": 3, "disagree": 0}, "on_each_pair's_order": {"agree": 3, "disagree": 0}, "mean_difference": -0.0567, "mean_absolute_difference_as_percent_of_the_mean_size": 2.4, "mean_absolute_difference_in_changes_between_members_as_percent_of_their_mean_size": 3.8}, "r²SCAN-D4 against ωB97M-V": {"on_each_member's_sign": {"agree": 3, "disagree": 0}, "on_each_pair's_order": {"agree": 3, "disagree": 0}, "mean_difference": -0.137, "mean_absolute_difference_as_percent_of_the_mean_size": 5.8, "mean_absolute_difference_in_changes_between_members_as_percent_of_their_mean_size": 1.0}, "B2GP-PLYP-D3(BJ) against ωB97M-V": {"on_each_member's_sign": {"agree": 3, "disagree": 0}, "on_each_pair's_order": {"agree": 3, "disagree": 0}, "mean_difference": 0.263, "mean_absolute_difference_as_percent_of_the_mean_size": 11.3, "mean_absolute_difference_in_changes_between_members_as_percent_of_their_mean_size": 4.3}}}]}